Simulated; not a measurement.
{"formula": "Lu2Ru2O7", "space_group": "Fd-3m", "property": "electric field gradients and quadrupole couplings", "method": {"name": "r²SCAN", "program": "dft", "known_error": "In our tests on 74 crystals, none a known magnet or with a U, 83 quadrupole couplings lay typically 10% from the measured ones, but small ones can be far off, and in four salts with nearly degenerate d orbitals Fe's Mössbauer splittings were mostly 1.6 to 3 times too large."}, "notes": ["The gradients are for atoms at rest. Vzz is the tensor's principal value of largest size. A coupling is the size of eQVzz/h, for the isotope's tabulated quadrupole moment Q (Stone, IAEA, INDC(NDS)-0833, 2021). A site's number counts its element's sites in the structure's order.", "Spin–orbit coupling is left out, which can move the gradients at and beside Lu. In our tests it moved some heavy elements' by next to nothing, and Bi's in Bi₂Se₃ by over half.", "The gradients are those of the magnetic state, whose order, uneven filling of the orbitals or slight distortion can give a site a gradient or an asymmetry that the structure's symmetry forbids. Where it makes a site's atoms differ, the largest is given. An NQR line leaves out the hyperfine field of that order, which would split it.", "The remaining notes are on the crystal's structure and ground state.", "r²SCAN can choose the wrong magnetic order, or give one to a crystal that really has none."], "caution": "The crystal's structure or ground state is in some doubt; see the notes after the results.", "values": {"sites": {"Lu": {"Vzz_1e21_V_per_m2": -26.0, "asymmetry": 0.07, "isotope": "175Lu", "quadrupole_coupling_size_MHz": 2190, "highest_NQR_line_MHz": 469}, "Ru": {"Vzz_1e21_V_per_m2": -14.8, "asymmetry": 0.05, "isotope": "101Ru", "quadrupole_coupling_size_MHz": 165, "highest_NQR_line_MHz": 49.5}, "O1": {"Vzz_1e21_V_per_m2": -0.129, "asymmetry": 0.04, "Vzz_axis": "along ⟨100⟩", "isotope": "17O", "quadrupole_coupling_size_MHz": 0.08, "highest_NQR_line_MHz": 0.024}, "O2": {"Vzz_1e21_V_per_m2": 5.48, "asymmetry": 0.71, "Vzz_axis": "along ⟨110⟩", "isotope": "17O", "quadrupole_coupling_size_MHz": 3.39, "highest_NQR_line_MHz": 0.942}}}, "structure": {"origin_choice": 2, "cell": {"a": 10.051}, "sites": [["Lu", "16c", 0, 0, 0], ["Ru", "16d", 0.5, 0.5, 0.5], ["O", "8a", 0.125, 0.125, 0.125], ["O", "48f", 0.4111, 0.125, 0.125]], "relaxed_in": "r²SCAN", "starting_structure": "a calculated one from the Materials Project"}, "ground_state": {"method": "r²SCAN", "program": "dft", "energy_above_hull_meV_per_atom": 0, "magnetic_order": "antiferromagnetic", "kind_of_order_is_decided_in_this_method": false}, "notes_on_the_results": {"notes": ["By Löwdin's projections, O1's p orbital along the axis of Vzz holds 1.67 electrons, and the two across it 1.67 each on average; O2's p orbital along the axis of Vzz holds 1.55 electrons, and the two across it 1.70 each on average. These counts move charge from anions to cations, so they compare only between sites with like neighbours, and to about 0.03 electron. So small an imbalance says little about the gradient.", "The structure's symmetry would allow no gradient at O1, but the magnetic order, or a distortion too slight to be shown, breaks that symmetry.", "The remaining notes are on the crystal's structure and ground state.", "The magnetic order is undecided, since the states that were compared may fill their orbitals differently.", "In its magnetic order, a distortion shifts atoms by up to 0.02 Å, which is averaged out in the structure that is given.", "Without a U, the gap in r²SCAN of a compound with moments on an open d shell can be several times too narrow.", "The ground state leaves out spin–orbit coupling, which is strong on Ru, and can change or remove the moments, and with them the order and any gap."]}, "run_times": {"this_property": ["r²SCAN single point with electric field gradients (44 atoms, 72 k-points, spin-polarised): 76 s on 16 vCPUs (AMD EPYC).", "r²SCAN single point (44 atoms, 72 k-points, spin-polarised): 3.7 min on 16 vCPUs (Intel Xeon).", "Together these used 79 vCPU-minutes."]}}